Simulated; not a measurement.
{"formula": "Co3Al2Si3O12", "space_group": "Ia-3d", "property": "the elastic constants, and the bulk, shear and Young's moduli", "method": {"name": "small strains, starting from the crystal as relaxed in revTPSS", "program": "VASP 6.6.1", "run_in": "revTPSS", "as_run": ["VASP strained the relaxed crystal, in revTPSS."], "in_general": "The cell is strained slightly along each independent direction, its atoms are relaxed, and the elastic constants are read from the stresses, in the ground state's own method and magnetic order. The moduli are Hill's means for a dense polycrystal at 0 K. They say how a perfect crystal gives at first, and nothing of when it yields or breaks. Our DFT code, VASP or ABINIT gives the forces and stresses, and our own scripts fit the constants to them. Outside our DFT code they also relax the atoms, and they correct VASP's stress for its cutoff."}, "notes": ["VASP strained the relaxed crystal, in revTPSS."], "values": {"bulk_modulus_in_GPa": 180, "shear_modulus_in_GPa": 90, "Young's_modulus_in_GPa": 233}, "structure": {"cell": {"a": 11.462}, "sites": [["Co", "24c", 0.125, 0, 0.25], ["Al", "16a", 0, 0, 0], ["Si", "24d", 0.375, 0, 0.25], ["O", "96h", 0.0336, 0.0529, 0.6526]], "relaxed_in": "revTPSS", "starting_structure": "a measured one from the Crystallography Open Database"}, "notes_on_the_results": {"notes": ["Elastic constants in GPa (atoms relaxed under strains of about 1%): C₁₁ = 304, C₁₂ = 119, C₄₄ = 89.1.", "A polycrystal, by Hill's mean: bulk modulus 180 GPa, shear modulus 90.5 GPa, Young's modulus 233 GPa, Poisson's ratio 0.29."]}, "run_times": {"this_calculation": ["The learned potential PET-OMat, finite-difference Hessian to precondition DFT's relaxation, 3 runs (80 atoms): 14 to 27 s each on 4 vCPUs (AMD EPYC), summing to 68 s.", "VASP, revTPSS relaxation in a fixed cell for the elastic constants, 2 runs (80 atoms, 3×3×3 k-mesh, spin-polarised, 4 steps): 2.1 to 4.4 h each on 32 vCPUs.", "VASP, revTPSS relaxation in a fixed cell for the elastic constants (80 atoms, 3×3×3 k-mesh, spin-polarised, 4 steps): 1.9 h on 16 vCPUs (AMD EPYC).", "Together these used 238 vCPU-hours."]}}